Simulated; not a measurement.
{"formula": "TiFe2Pt", "space_group": "P4/mmm", "property": "plasma frequency and Fermi velocity", "method": {"name": "r²SCAN", "program": "The DFT code and BoltzTraP2 26.3.1", "known_error": "In our tests on 28 metals, its plasma frequencies missed the measured ones by 13% in the median and were mostly too high, most of all in the magnets Fe and FeSn, at 1.7 and 2.6 times the measured."}, "notes": ["BoltzTraP2 interpolated the bands from 322 irreducible k-points. The sums over the Fermi surface are at 300 K, without spin–orbit coupling. The plasma frequency is Drude's, unscreened. All electrons are taken to have one mean free path λ, which isn't calculated. Correlations that make electrons heavier are left out.", "These are the figures of the magnetic order that is given, and can change much with that order.", "The remaining notes are on the crystal's structure and ground state.", "r²SCAN puts the magnetic metals Cr, Fe and Co too low in energy beside many of their compounds, so one that has been made can seem unstable, most of all where that element is among its competing phases.", "r²SCAN can give a metal moments that are too large, or that the real one lacks, and can choose the wrong order."], "values": {"plasma_frequency_eV": 4.15, "rms_fermi_velocity_1e5_m_per_s": 3.71, "resistivity_times_mean_free_path_1e-16_ohm_m2": 12.7, "lowest_plasma_frequency_eV": 4.07, "highest_plasma_frequency_eV": 4.3, "resistivity_times_mean_free_path_along_best_axis_1e-16_ohm_m2": 12.0, "resistivity_times_mean_free_path_along_worst_axis_1e-16_ohm_m2": 13.1, "spin_polarisation_of_current_percent": -47}, "structure": {"cell": {"a": 3.794, "c": 3.767}, "sites": [["Ti", "1a", 0, 0, 0], ["Fe", "2e", 0, 0.5, 0.5], ["Pt", "1c", 0.5, 0.5, 0]], "relaxed_in": "r²SCAN", "starting_structure": "a calculated one from the Alexandria database"}, "ground_state": {"method": "r²SCAN", "program": "dft", "energy_above_hull_meV_per_atom": 80, "magnetic_order": "ferrimagnetic"}, "notes_on_the_results": {"notes": ["The plasma frequency is 4.07 eV in the ab plane and 4.30 along c, with a root mean square of 4.15.", "The resistivity times λ is 13.1 × 10⁻¹⁶ Ω m² in the ab plane and 12.0 along c, with a harmonic mean of 12.7.", "The mean plasma frequency is 2.13 eV for the majority spin and 3.56 eV for the minority spin, which add in squares. In these sums the two spins have 0.03 and 0.62 states per eV and atom, with root-mean-square velocities of 9.15 and 3.26 × 10⁵ m/s. With one relaxation time, the current's spin polarisation is 47%, in favour of the minority spin."]}, "run_times": {"this_property": ["r²SCAN single point with band energies, 3 runs (4 atoms, 3,920 k-points, spin-polarised): from 9 s (bands at 322 k-points) to 13 s (bands at 320 k-points) on 16 vCPUs (AMD EPYC), summing to 34 s.", "BoltzTraP2, band interpolation and Boltzmann transport, 2 runs (4 atoms, 9 bands): 23 s (322 irreducible k-points) and 25 s (135 irreducible k-points) on 4 vCPUs (AMD EPYC).", "Together these used 12 vCPU-minutes."]}}